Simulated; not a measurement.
{"formula": "HfTi2Sn", "space_group": "P4/mmm", "property": "electric field gradients and quadrupole couplings", "method": {"name": "r²SCAN", "program": "dft", "known_error": "In our tests on 74 crystals, none a known magnet or with a U, 83 quadrupole couplings lay typically 10% from the measured ones, but small ones can be far off, and in four salts with nearly degenerate d orbitals Fe's Mössbauer splittings were mostly 1.6 to 3 times too large."}, "notes": ["The gradients are for atoms at rest. Vzz is the tensor's principal value of largest size. A coupling is the size of eQVzz/h, for the isotope's tabulated quadrupole moment Q (Stone, IAEA, INDC(NDS)-0833, 2021).", "Spin–orbit coupling is left out, which can move the gradients at and beside Hf and Sn. In our tests it moved some heavy elements' by next to nothing, and Bi's in Bi₂Se₃ by over half.", "The gradients are those of the magnetic state, whose order, uneven filling of the orbitals or slight distortion can give a site a gradient or an asymmetry that the structure's symmetry forbids. Where it makes a site's atoms differ, the largest is given. An NQR line leaves out the hyperfine field of that order, which would split it.", "The remaining notes are on the crystal's structure and ground state.", "r²SCAN can give a metal moments that are too large, or that the real one lacks, and can choose the wrong order."], "caution": "Some of these results are doubtful; see the notes after them.", "structure": {"cell": {"a": 4.427, "c": 3.928}, "sites": [["Hf", "1a", 0, 0, 0], ["Ti", "2e", 0, 0.5, 0.5], ["Sn", "1c", 0.5, 0.5, 0]], "relaxed_in": "r²SCAN", "starting_structure": "a calculated one from the Alexandria database"}, "values": {"sites": {"Hf": {"Vzz_1e21_V_per_m2": -17.0, "asymmetry": 0.0, "isotope": "177Hf", "quadrupole_coupling_size_MHz": 1385, "highest_NQR_line_MHz": 297}, "Ti": {"Vzz_1e21_V_per_m2": -5.69, "asymmetry": 0.01, "Vzz_axis": "at right angles to c", "isotope": "49Ti", "quadrupole_coupling_size_MHz": 34.0, "highest_NQR_line_MHz": 7.28}, "Sn": {"Vzz_1e21_V_per_m2": 2.18, "asymmetry": 0.0}}}, "ground_state": {"method": "r²SCAN", "program": "dft", "energy_above_hull_meV_per_atom": 41, "magnetic_order": "antiferromagnetic"}, "notes_on_the_results": {"notes": ["Among the atoms of Ti, Vzz lies along 2 different directions.", "At Hf and Sn, a coarser mesh of k-points may change the gradient by up to a quarter, or by 0.04 × 10²¹ V/m² where it is small.", "The remaining notes are on the crystal's structure and ground state.", "Another structure of this formula, one from Alexandria in space group Cmcm, lies 30 meV per atom below the crystal."]}, "run_times": {"this_property": ["r²SCAN single point with electric field gradients, 2 runs (8 atoms, spin-polarised): 34 s (1,210 k-points) and 52 s (2,700 k-points) on 16 vCPUs (Intel Xeon)."]}}